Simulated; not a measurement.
{"formula": "Y4Mg3Ru2", "space_group": "P2/m", "property": "surface energy and work function", "of": {"face": "(0 0 1)", "termination": "Mg, with Y at 1.73 Å beneath it as cut"}, "method": {"name": "r²SCAN on a slab", "program": "dft", "known_error": "In our r²SCAN tests, work functions were 0.2 eV too low on average and up to 0.7 (37 faces of 16 crystals), and five elements' mean surface energies within 21% of measurement; compounds' are untested."}, "notes": ["The surface stress is rough: in our test on one face of a metal, it went from 0.8 to 1.9 N/m with the mesh and the thickness.", "The cut parts a slightly buckled plane of atoms, and a face that ends in the whole plane can have very different values.", "The cut breaks 27.2 Y–Mg (3.45 to 3.62 Å), 3.4 Mg–Mg (3.18 Å) and 3.4 Y–Y (3.58 Å) bonds per nm², for the two new faces together.", "The slab is bare and stoichiometric. A learned potential (PET-OMat) chose its cut and starting positions, from which r²SCAN relaxed it. A reconstruction may have been missed, and no other thickness was tried."], "values": {"surface_energy_J_per_m2": 0.81, "work_function_eV": 3.33, "tensile_surface_stress_averaged_over_directions_N_per_m": 1.5, "outer_atoms_move_out_from_slab_middle_A": {"Mg": -0.17}}, "structure": {"cell": {"a": 7.357, "b": 3.991, "c": 8.156, "beta": 109.68}, "sites": [["Y", "2m", 0.091, 0, 0.7331], ["Y", "2m", 0.402, 0, 0.1866], ["Mg", "1b", 0, 0.5, 0], ["Mg", "2n", 0.2875, 0.5, 0.5085], ["Ru", "2n", 0.3487, 0.5, 0.8749]], "relaxed_in": "r²SCAN", "starting_structure": "a calculated one, made by putting other elements into a structure from the Materials Project or the Crystallography Open Database and relaxing it with the learned potential PET-OMat", "slab": {"atoms": 18, "thickness_A": 15.4, "surface_cell": {"a": 3.99, "b": 7.36, "gamma": 90.0}}}, "ground_state": {"method": "r²SCAN", "program": "dft", "energy_above_hull_meV_per_atom": 58, "magnetic_order": "none"}, "run_times": {"this_property": ["The learned potential PET-OMat, first guess at the structure, which DFT may not use (9 atoms): 8 s on 4 vCPUs (Intel Xeon).", "The learned potential PET-OMat, screening and relaxations of candidate slabs, 3 runs (at most 112 atoms): from 42 s (1 face) to 4.7 min (14 faces) on 16 vCPUs (AMD EPYC), summing to 6.1 min.", "r²SCAN relaxation in a fixed cell, 5 runs (cell with vacuum): from 39 s (18 atoms, 50 k-points, 7 steps) to 3.6 min (54 atoms, 30 k-points, 7 steps) on 16 vCPUs (Intel Xeon), summing to 9.6 min.", "r²SCAN single point, 10 runs: from 28 s (9 atoms, 1,078 k-points) to 3.2 min (54 atoms, 56 k-points, cell with vacuum) on 16 vCPUs, summing to 11 min.", "Together these used 7.1 vCPU-hours.", "These runs were for 5 cuts of its faces together."]}}